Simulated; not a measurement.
{"material": "amorphous Ga₀.₈Nd₀.₂O₁.₅ on monolayer WSe₂", "family": "amorphous insulators on monolayer channels", "design": {"channel": "WSe2", "host": "Ga", "guest": "Nd", "share": 0.2, "nitrogen": 0}, "what": "one periodic stack of amorphous Ga₀.₈Nd₀.₂O₁.₅ and monolayer WSe₂, with two interfaces", "formula": "Ga43Nd11W12H8O85Se24", "method": "A stack is periodic, with one perfect trigonal prismatic sheet of 12 formula units between the two faces of a film of the insulator. The film was melted and quenched alone by the learned potential PET-MAD, with every mass set to 25 u, and four hydrogens on each face, which extra anions balance (two H₂O in an oxide). Restraints kept it within 21 Å, the anions apart, and each hydrogen on an anion near its face. That potential, with D3's dispersion, laid the sheet on the film and set the stack's height. Then r²SCAN+rVV10 relaxed its atoms for up to about eight steps at Γ, and r²SCAN at one other k-point lined up the sheet and the film's middle by the potentials at their atoms. The insulator's edges are medians over 6 cells of the glass alone, which PET-MAD quenched and r²SCAN relaxed. They are from PBE0 with 1/ε∞ of exact exchange, in one snapshot of PET-MAD's zero-point and 300 K vibrations. The sheet is cut from the 2H crystal, as r²SCAN+rVV10 relaxes that. Its edges are the free sheet's in HSE06, each moved as spin–orbit coupling moves r²SCAN's. The code is our DFT code, but for the crystal, the spin–orbit shifts and the glass's ε∞, which are VASP's.", "check_against_measurements": {"summary": "This method failed its check, against 20 barriers for holes by photoemission on MoS₂ and WS₂ of one or more layers. A change of insulator was 1.31 eV off (root mean square), where 0.5 was allowed and predicting no change gives 1.28. The values were 1.0 eV off, and the worst, one each of TiO₂ and ZnO, 2.5 eV. Three changes of channel on silica were 0.95 eV off, against 0.57. Six conduction edges by internal photoemission were from 0.4 eV too low to 1.4 eV too high. These figures are from before hydrogen was tethered to the anions in the melt. The channel's gap, which the barrier for electrons subtracts, is unchecked, as are the density, the permittivity and the bonds.", "properties": {}}, "known_limit": "Where our DFT code holds a lanthanide's 4f shell in the core, it uses pslibrary's PAW files with an added f projector. That projector was set by agreement with VASP, so a repeat in VASP isn't wholly independent.", "caveats": ["The barriers rest on the dipoles of the film's faces, which the potential and the assumed amount of hydrogen set, and the standard errors leave that out. The potential feels no long-range field, and nothing keeps a film unpolarised. So a stack's barriers are for the film's middle, between faces whose own can differ by 2 eV. An insulator that is grown on a sheet may meet it quite differently, and its screening of the sheet's gap isn't included.", "A stack has a gap if r²SCAN gives it over 0.3 eV at its one k-point. The others are averaged in, and the mean is unsound if they are the majority.", "The learned potential treated Nd as La. DFT has Nd with its 4f shell in the core, so the edges leave out any 4f levels.", "By our own rule, a cell is partly crystallised if its cations' strongest Bragg peak is over half a perfect crystal's. Glassy ones have 0.15 to 0.4 of it, and some lie between.", "The hybrid's gaps of these glasses can miss those of real films by about 2 eV either way. Silica's is 9.9 eV against a measured 8.9 (Afanas'ev and Stesmans, 2000).", "The quick quench leaves defects in some films, such as molecules of water, or silicon with under four anions."], "this_stack": {"electron_barrier_ev": 0.402, "hole_barrier_ev": 2.856, "r2scan_gap_at_one_k_point_ev": 2.229}, "mean_of_all_stacks": {"electron_barrier_ev": 0.267, "hole_barrier_ev": 2.991, "percent_with_a_gap": 100.0}, "partly_crystallised": false, "strongest_bragg_peak_of_the_cations": 0.183, "closest_pair_across_without_hydrogen": {"atoms": "Se–O", "angstrom": 2.88}, "hydrogens_on_no_anion": 0, "oxygens_with_two_or_more_hydrogens": 0, "quench_ps": 15.3, "structure_from_learned_potential": {"lattice_angstrom": [[11.424, 0.0, 0.0], [-5.712, 9.894, 0.0], [0.0, 0.0, 26.256]], "sites_fractional": [["W", 0.1597, 0.6446, 0.0539], ["Se", 0.8289, 0.313, 0.9905], ["Se", 0.8293, 0.314, 0.1156], ["W", 0.3271, 0.9794, 0.0535], ["Se", 0.9953, 0.6461, 0.9896], ["Se", 0.9934, 0.6467, 0.1167], ["W", 0.1624, 0.1465, 0.0531], ["Se", 0.8291, 0.8143, 0.9889], ["Se", 0.8282, 0.8128, 0.116], ["W", 0.3286, 0.4808, 0.0528], ["Se", 0.9963, 0.1466, 0.9903], ["Se", 0.9959, 0.1461, 0.1165], ["W", 0.4952, 0.8122, 0.0535], ["Se", 0.1613, 0.4801, 0.9897], ["Se", 0.1624, 0.4793, 0.117], ["W", 0.4953, 0.3146, 0.0529], ["Se", 0.1624, 0.98, 0.9895], ["Se", 0.1603, 0.9789, 0.116], ["W", 0.6619, 0.6477, 0.0521], ["Se", 0.3286, 0.3137, 0.9895], ["Se", 0.3289, 0.3142, 0.1158], ["W", 0.8289, 0.9797, 0.053], ["Se", 0.4944, 0.6469, 0.9891], ["Se", 0.4959, 0.6461, 0.1163], ["W", 0.661, 0.1463, 0.0535], ["Se", 0.3259, 0.8097, 0.9916], ["Se", 0.3282, 0.8133, 0.1168], ["W", 0.8283, 0.4813, 0.0528], ["Se", 0.4951, 0.1468, 0.9905], ["Se", 0.4936, 0.1471, 0.1162], ["W", 0.9946, 0.8129, 0.0526], ["Se", 0.6619, 0.4802, 0.9891], ["Se", 0.6615, 0.4815, 0.1154], ["W", 0.9968, 0.3136, 0.0533], ["Se", 0.6616, 0.9799, 0.9903], ["Se", 0.662, 0.9801, 0.1166], ["O", 0.8062, 0.1742, 0.784], ["Ga", 0.2186, 0.5797, 0.3417], ["Ga", 0.1778, 0.0338, 0.2619], ["O", 0.992, 0.1657, 0.5888], ["O", 0.3036, 0.1471, 0.7696], ["O", 0.612, 0.7142, 0.4335], ["O", 0.8641, 0.5777, 0.6157], ["Nd", 0.1333, 0.9874, 0.3767], ["Ga", 0.0652, 0.2252, 0.3369], ["Ga", 0.4521, 0.8044, 0.5527], ["Nd", 0.4875, 0.4796, 0.5444], ["O", 0.5486, 0.5418, 0.6347], ["Ga", 0.9997, 0.8293, 0.4932], ["O", 0.0851, 0.5926, 0.6447], ["O", 0.4408, 0.9613, 0.8903], ["O", 0.3524, 0.6581, 0.2911], ["Nd", 0.6803, 0.0932, 0.8678], ["Ga", 0.1749, 0.7517, 0.558], ["Nd", 0.3424, 0.1122, 0.6183], ["O", 0.8166, 0.8914, 0.7462], ["O", 0.5746, 0.3287, 0.5876], ["O", 0.1264, 0.0714, 0.6428], ["O", 0.1006, 0.3985, 0.3277], ["O", 0.4137, 0.7351, 0.6657], ["Ga", 0.6139, 0.4016, 0.4113], ["Ga", 0.0026, 0.6672, 0.3993], ["O", 0.8783, 0.1572, 0.3399], ["O", 0.5774, 0.201, 0.7584], ["Ga", 0.7814, 0.7388, 0.3928], ["Ga", 0.6388, 0.8758, 0.4574], ["O", 0.728, 0.646, 0.5384], ["Ga", 0.6321, 0.6224, 0.7817], ["O", 0.311, 0.0745, 0.3135], ["O", 0.4331, 0.284, 0.3888], ["O", 0.3081, 0.6756, 0.4026], ["O", 0.7186, 0.8159, 0.3391], ["Nd", 0.7572, 0.1292, 0.58], ["Ga", 0.6711, 0.4328, 0.2583], ["O", 0.5506, 0.7151, 0.7629], ["Nd", 0.8676, 0.3715, 0.335], ["Ga", 0.1236, 0.0973, 0.7529], ["O", 0.0808, 0.0905, 0.3055], ["O", 0.3051, 0.3105, 0.6039], ["O", 0.0857, 0.8508, 0.253], ["O", 0.8615, 0.5263, 0.2737], ["O", 0.7958, 0.6989, 0.8175], ["O", 0.4856, 0.3867, 0.2782], ["Ga", 0.9597, 0.9738, 0.6124], ["O", 0.4103, 0.0155, 0.4284], ["Ga", 0.1561, 0.5639, 0.8106], ["O", 0.9067, 0.8162, 0.6523], ["O", 0.1067, 0.2242, 0.7125], ["O", 0.8512, 0.41, 0.7314], ["O", 0.6997, 0.3152, 0.8745], ["O", 0.0321, 0.6272, 0.8147], ["O", 0.6811, 0.602, 0.2367], ["O", 0.1207, 0.3836, 0.8024], ["Nd", 0.6343, 0.7501, 0.6702], ["Ga", 0.482, 0.9197, 0.6669], ["Ga", 0.8888, 0.7812, 0.7226], ["O", 0.2583, 0.146, 0.209], ["O", 0.9109, 0.2509, 0.4824], ["Ga", 0.7401, 0.8125, 0.5508], ["O", 0.3709, 0.4377, 0.7342], ["O", 0.6196, 0.1358, 0.5057], ["O", 0.3846, 0.9954, 0.6894], ["O", 0.6372, 0.9784, 0.7082], ["O", 0.7502, 0.9344, 0.8398], ["Ga", 0.7129, 0.1743, 0.7249], ["O", 0.9241, 0.2373, 0.8789], ["O", 0.4511, 0.2924, 0.6864], ["O", 0.0011, 0.6972, 0.7146], ["Nd", 0.7855, 0.4708, 0.8071], ["O", 0.3515, 0.4565, 0.4666], ["Ga", 0.4221, 0.6161, 0.4288], ["Ga", 0.8854, 0.8989, 0.8184], ["O", 0.2212, 0.4384, 0.6578], ["O", 0.6556, 0.9974, 0.4074], ["Ga", 0.8568, 0.3685, 0.4656], ["O", 0.031, 0.8754, 0.8552], ["O", 0.0142, 0.6881, 0.5234], ["O", 0.0247, 0.0917, 0.8103], ["O", 0.1736, 0.5634, 0.7384], ["O", 0.1623, 0.8104, 0.4191], ["O", 0.5619, 0.4407, 0.8004], ["O", 0.2748, 0.6674, 0.5702], ["O", 0.5824, 0.4018, 0.4791], ["Ga", 0.5883, 0.2763, 0.5232], ["O", 0.9474, 0.759, 0.3509], ["Ga", 0.9697, 0.2161, 0.8124], ["Nd", 0.6891, 0.4146, 0.6633], ["O", 0.0514, 0.9107, 0.7563], ["O", 0.9478, 0.4921, 0.4157], ["Ga", 0.5977, 0.1091, 0.4361], ["O", 0.7264, 0.2162, 0.6561], ["Ga", 0.4362, 0.3217, 0.7559], ["Ga", 0.3127, 0.0306, 0.4851], ["Ga", 0.836, 0.5719, 0.5476], ["Ga", 0.4575, 0.2429, 0.319], ["O", 0.458, 0.7996, 0.4795], ["O", 0.7964, 0.4033, 0.5253], ["Ga", 0.7913, 0.9873, 0.365], ["Ga", 0.0972, 0.811, 0.8003], ["O", 0.6475, 0.3227, 0.2042], ["O", 0.2825, 0.8964, 0.7951], ["O", 0.1402, 0.001, 0.4713], ["Ga", 0.3211, 0.3529, 0.4075], ["Ga", 0.6587, 0.9005, 0.774], ["O", 0.3732, 0.5059, 0.3677], ["Ga", 0.0159, 0.5432, 0.7102], ["O", 0.083, 0.6294, 0.3333], ["Ga", 0.2513, 0.6094, 0.6396], ["O", 0.9436, 0.9086, 0.5428], ["O", 0.64, 0.2995, 0.315], ["Nd", 0.5431, 0.6077, 0.3044], ["O", 0.1453, 0.2157, 0.4008], ["Ga", 0.1326, 0.2417, 0.6351], ["O", 0.7518, 0.957, 0.51], ["O", 0.3886, 0.1679, 0.5277], ["O", 0.2934, 0.8701, 0.5106], ["O", 0.1647, 0.8556, 0.6081], ["Ga", 0.994, 0.6996, 0.2905], ["Ga", 0.1962, 0.4084, 0.7344], ["O", 0.5144, 0.9544, 0.5961], ["Ga", 0.4027, 0.0511, 0.7563], ["Ga", 0.0139, 0.7296, 0.6429], ["Ga", 0.3925, 0.4147, 0.6626], ["O", 0.8881, 0.7149, 0.4436], ["Ga", 0.32, 0.819, 0.4412], ["O", 0.7009, 0.2896, 0.4163], ["O", 0.6744, 0.5529, 0.3721], ["O", 0.7218, 0.6132, 0.7209], ["Ga", 0.381, 0.8398, 0.8355], ["Nd", 0.9987, 0.1204, 0.485], ["O", 0.7738, 0.9242, 0.6102], ["O", 0.8918, 0.9537, 0.4137], ["O", 0.2946, 0.6654, 0.8513], ["O", 0.5497, 0.7187, 0.562], ["O", 0.5369, 0.9506, 0.8018], ["H", 0.3342, 0.7115, 0.2675], ["H", 0.3316, 0.2298, 0.2224], ["H", 0.7283, 0.3178, 0.1995], ["H", 0.7663, 0.6641, 0.2212], ["H", 0.9856, 0.239, 0.9044], ["H", 0.9875, 0.8073, 0.8812], ["H", 0.3835, 0.9316, 0.92], ["H", 0.6276, 0.3179, 0.8926]]}, "structure_after_r2scan": {"lattice_angstrom": [[11.424, 0.0, 0.0], [-5.712, 9.894, 0.0], [0.0, 0.0, 26.256]], "sites_fractional": [["W", 0.1486, 0.6408, 0.0536], ["Se", 0.8179, 0.3092, 0.99], ["Se", 0.8179, 0.3099, 0.1171], ["W", 0.3165, 0.9759, 0.0536], ["Se", 0.9832, 0.6418, 0.9894], ["Se", 0.9827, 0.6424, 0.1171], ["W", 0.1521, 0.1423, 0.0538], ["Se", 0.8182, 0.8101, 0.989], ["Se", 0.8171, 0.8087, 0.1164], ["W", 0.3176, 0.4769, 0.0528], ["Se", 0.9862, 0.1427, 0.9905], ["Se", 0.9846, 0.1421, 0.1172], ["W", 0.4842, 0.8092, 0.0528], ["Se", 0.1497, 0.4754, 0.9894], ["Se", 0.1509, 0.4756, 0.1171], ["W", 0.4845, 0.3105, 0.0535], ["Se", 0.1512, 0.9762, 0.9894], ["Se", 0.1497, 0.9745, 0.1172], ["W", 0.6504, 0.643, 0.0522], ["Se", 0.3175, 0.3094, 0.9897], ["Se", 0.3182, 0.3111, 0.1168], ["W", 0.8179, 0.9761, 0.0531], ["Se", 0.4835, 0.643, 0.9887], ["Se", 0.4847, 0.643, 0.1164], ["W", 0.6507, 0.1435, 0.0536], ["Se", 0.3146, 0.8068, 0.9908], ["Se", 0.3171, 0.8086, 0.1169], ["W", 0.8166, 0.4757, 0.0533], ["Se", 0.484, 0.1439, 0.9902], ["Se", 0.4829, 0.143, 0.1171], ["W", 0.9843, 0.8093, 0.0529], ["Se", 0.6506, 0.4756, 0.989], ["Se", 0.6507, 0.478, 0.1164], ["W", 0.9843, 0.3091, 0.0535], ["Se", 0.6519, 0.9776, 0.9895], ["Se", 0.6508, 0.9759, 0.1166], ["O", 0.8092, 0.1854, 0.7825], ["Ga", 0.2194, 0.5784, 0.3442], ["Ga", 0.1758, 0.0329, 0.2654], ["O", 0.9951, 0.1671, 0.5871], ["O", 0.3055, 0.1468, 0.7664], ["O", 0.6156, 0.7142, 0.435], ["O", 0.87, 0.5799, 0.6187], ["Nd", 0.1249, 0.9847, 0.3791], ["Ga", 0.0661, 0.2254, 0.3401], ["Ga", 0.4599, 0.8057, 0.5525], ["Nd", 0.4971, 0.4837, 0.5459], ["O", 0.5512, 0.5475, 0.6346], ["Ga", 0.0076, 0.8316, 0.4943], ["O", 0.0953, 0.6035, 0.6444], ["O", 0.4504, 0.964, 0.8874], ["O", 0.3591, 0.6532, 0.2956], ["Nd", 0.6818, 0.0951, 0.8617], ["Ga", 0.1827, 0.7564, 0.5588], ["Nd", 0.3459, 0.1201, 0.6184], ["O", 0.8163, 0.8922, 0.7416], ["O", 0.5771, 0.3368, 0.5879], ["O", 0.1328, 0.0789, 0.6419], ["O", 0.0999, 0.3981, 0.3317], ["O", 0.4246, 0.7427, 0.6645], ["Ga", 0.6181, 0.4035, 0.4144], ["Ga", 0.0078, 0.6691, 0.4005], ["O", 0.8791, 0.1606, 0.3423], ["O", 0.5795, 0.2048, 0.7549], ["Ga", 0.7852, 0.7388, 0.3938], ["Ga", 0.6412, 0.8762, 0.4576], ["O", 0.7348, 0.6473, 0.5408], ["Ga", 0.6341, 0.6235, 0.7769], ["O", 0.3048, 0.0743, 0.3189], ["O", 0.4377, 0.2826, 0.3934], ["O", 0.3068, 0.6715, 0.4054], ["O", 0.7195, 0.8138, 0.3404], ["Nd", 0.7646, 0.1312, 0.5776], ["Ga", 0.6699, 0.4286, 0.2613], ["O", 0.5523, 0.7161, 0.7577], ["Nd", 0.8707, 0.3739, 0.3387], ["Ga", 0.1264, 0.1014, 0.7494], ["O", 0.0747, 0.087, 0.3084], ["O", 0.3112, 0.3165, 0.6027], ["O", 0.085, 0.8502, 0.2559], ["O", 0.859, 0.5231, 0.279], ["O", 0.7986, 0.7001, 0.812], ["O", 0.4868, 0.3851, 0.2848], ["Ga", 0.9655, 0.9801, 0.6115], ["O", 0.4183, 0.0181, 0.4297], ["Ga", 0.1553, 0.5644, 0.8095], ["O", 0.9143, 0.8211, 0.65], ["O", 0.105, 0.2279, 0.7104], ["O", 0.8492, 0.416, 0.7281], ["O", 0.7082, 0.3163, 0.8685], ["O", 0.0296, 0.6249, 0.8128], ["O", 0.6782, 0.5973, 0.2413], ["O", 0.1202, 0.385, 0.802], ["Nd", 0.641, 0.7557, 0.668], ["Ga", 0.492, 0.9278, 0.6641], ["Ga", 0.8908, 0.7838, 0.7198], ["O", 0.2572, 0.143, 0.2122], ["O", 0.9139, 0.2506, 0.486], ["Ga", 0.7463, 0.8142, 0.5504], ["O", 0.3699, 0.4346, 0.734], ["O", 0.6286, 0.1401, 0.5068], ["O", 0.3923, 0.0022, 0.6854], ["O", 0.6457, 0.9855, 0.7055], ["O", 0.7508, 0.9363, 0.8349], ["Ga", 0.7181, 0.1815, 0.7219], ["O", 0.9186, 0.2224, 0.8784], ["O", 0.4549, 0.296, 0.6842], ["O", 0.0102, 0.7041, 0.7159], ["Nd", 0.7884, 0.4741, 0.8044], ["O", 0.3591, 0.4577, 0.4708], ["Ga", 0.4243, 0.6148, 0.4315], ["Ga", 0.8875, 0.9013, 0.8141], ["O", 0.226, 0.4439, 0.6569], ["O", 0.6596, 0.9985, 0.408], ["Ga", 0.8629, 0.3696, 0.4681], ["O", 0.0329, 0.8745, 0.8488], ["O", 0.0193, 0.6908, 0.5257], ["O", 0.0256, 0.0937, 0.8066], ["O", 0.1738, 0.5639, 0.7371], ["O", 0.1679, 0.8163, 0.4175], ["O", 0.5701, 0.4444, 0.7959], ["O", 0.283, 0.6728, 0.5706], ["O", 0.5873, 0.4032, 0.482], ["Ga", 0.593, 0.2769, 0.5253], ["O", 0.9494, 0.76, 0.3526], ["Ga", 0.97, 0.2169, 0.8112], ["Nd", 0.6897, 0.4174, 0.6627], ["O", 0.0537, 0.9167, 0.7516], ["O", 0.9524, 0.4938, 0.4179], ["Ga", 0.6049, 0.1122, 0.437], ["O", 0.7296, 0.2231, 0.6527], ["Ga", 0.4403, 0.3208, 0.7541], ["Ga", 0.3178, 0.0332, 0.4848], ["Ga", 0.8423, 0.573, 0.5502], ["Ga", 0.4587, 0.2383, 0.3237], ["O", 0.4622, 0.802, 0.4798], ["O", 0.8025, 0.4049, 0.5277], ["Ga", 0.7927, 0.9873, 0.3645], ["Ga", 0.0961, 0.8079, 0.7928], ["O", 0.6475, 0.326, 0.2046], ["O", 0.2826, 0.8953, 0.7907], ["O", 0.145, 0.0052, 0.4713], ["Ga", 0.3245, 0.3504, 0.412], ["Ga", 0.6584, 0.9011, 0.7702], ["O", 0.3762, 0.5019, 0.3715], ["Ga", 0.0172, 0.5458, 0.7083], ["O", 0.0828, 0.6262, 0.3352], ["Ga", 0.2603, 0.6166, 0.6401], ["O", 0.95, 0.914, 0.5418], ["O", 0.6395, 0.2881, 0.3152], ["Nd", 0.5441, 0.6024, 0.3092], ["O", 0.147, 0.2137, 0.4043], ["Ga", 0.1375, 0.2485, 0.6328], ["O", 0.7574, 0.9588, 0.5094], ["O", 0.394, 0.1634, 0.5304], ["O", 0.293, 0.8698, 0.5092], ["O", 0.1742, 0.865, 0.6076], ["Ga", 0.9938, 0.6976, 0.2924], ["Ga", 0.1973, 0.4099, 0.7338], ["O", 0.5283, 0.959, 0.5937], ["Ga", 0.4061, 0.0516, 0.7532], ["Ga", 0.0232, 0.7374, 0.6425], ["Ga", 0.3963, 0.4198, 0.6623], ["O", 0.8942, 0.7186, 0.445], ["Ga", 0.3234, 0.8213, 0.441], ["O", 0.7081, 0.2936, 0.4176], ["O", 0.677, 0.5526, 0.3741], ["O", 0.7247, 0.6167, 0.7158], ["Ga", 0.3822, 0.8431, 0.8324], ["Nd", 0.9947, 0.1121, 0.4839], ["O", 0.7784, 0.9277, 0.6094], ["O", 0.897, 0.9569, 0.4133], ["O", 0.297, 0.6691, 0.8483], ["O", 0.5559, 0.7185, 0.5608], ["O", 0.5369, 0.9535, 0.7972], ["H", 0.3476, 0.7086, 0.2708], ["H", 0.3258, 0.2305, 0.2249], ["H", 0.629, 0.2381, 0.216], ["H", 0.7635, 0.6641, 0.2273], ["H", 0.9729, 0.2086, 0.9031], ["H", 0.9925, 0.8077, 0.8754], ["H", 0.3966, 0.938, 0.9179], ["H", 0.6547, 0.3284, 0.8942]]}, "definitions": "The barrier for holes is the channel's valence edge less the insulator's, and that for electrons is the insulator's conduction edge less the channel's. By our own rule, the glass's valence edge passes over one filled level for every 20 anions, which in oxides usually puts it 0.2 to 0.7 eV under the highest, and with nitrogen can put it further. Its conduction edge passes over up to as many empty levels that are spread over fewer than ten atoms.", "run_times": ["r²SCAN and HSE06 on the channel in our DFT code, 2 runs (3 to 12 atoms): 24 to 45 s each on 16 vCPUs (AMD EPYC, Intel Xeon).", "melt, quench and vibrations of the glass with PET-MAD, 6 runs (115 atoms): 2,088 to 3,039 s each on 4 vCPUs (AMD EPYC).", "r²SCAN relaxation of the glass in our DFT code, 6 runs (115 atoms): 258 to 354 s each on 16 vCPUs (AMD EPYC, Intel Xeon).", "levels of the glass in our DFT code, once with HSE06 and twice with dielectric-dependent PBE0, 6 runs (115 atoms): 352 to 759 s each on 16 vCPUs (AMD EPYC, Intel Xeon).", "melt and quench of the film with PET-MAD, 16 runs (147 atoms): 2,520 to 6,154 s each on 4 vCPUs (AMD EPYC).", "relaxation of the sheet on the film with PET-MAD and D3, 16 runs (183 atoms): 361 to 1,221 s each on 4 vCPUs (AMD EPYC, Intel Xeon).", "r²SCAN+rVV10 relaxation of the stack in our DFT code, 16 runs (183 atoms): 110 to 322 s each on 16 vCPUs (AMD EPYC, Intel Xeon)."]}